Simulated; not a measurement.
{"formula": "Ba3Au2As4", "space_group": "C2/m", "property": "orbital make-up of the electronic states", "method": {"name": "r²SCAN+rVV10, with Löwdin's projections of the states", "program": "our DFT code", "known_error": "In our tests on 61 crystals, our DFT code and VASP agreed within 0.05 eV on a centre and 1 point on a share nine times in ten, but another choice of orbitals often changes a share by 10 to 60% of itself, and typically moves a centre by 0.1 eV, or by 0.3 for an early metal's d and 0.7 for a metal's p."}, "notes": ["Our DFT code projects the states on free atoms' orbitals, made orthogonal by Löwdin's method, and our own script averages over energy, so counts and shares are approximate.", "A shell's centre is the mean energy of the middle 80% of its filled states, over all its element's atoms, and its marks are the means around their 10% and 90% points. Its count includes its share of the bonds, so a formally empty shell has one too.", "Energies are from the Fermi level, and states are counted down to −12 eV, or −17 for Ba 5p, As 4s and As 4p. A shell may have gaps between its marks, so its centre is a mean and needn't be a level. Weight in a distant band can pull a mark far out, and the centre too.", "Densities of states are of both spins, and are converged to about 5%, except beside narrow peaks and in dips. Those at the Fermi level are averaged over about 0.1 eV, so beside a steep edge they take in its tail.", "The rest of the states lies in shells that aren't named, such as most elements' outer s, or in no orbital, as between the atoms. Most metals' empty p shells aren't projected on, so their neighbours' counts and shares take in part of that weight.", "The empty d shell of Ba is projected on for the shares, and not for the counts.", "The d shell of Ba is wide enough to take in part of the neighbours' states, so its weight at the Fermi level can be too high.", "These states are calculated without spin–orbit coupling, which would split Au 5d and Ba 5p."], "values": {"filled_shells": {"Ba 5p": {"electrons_per_atom": 6.0, "centre_eV": -13.51, "lower_mark_eV": -13.9, "upper_mark_eV": -12.7}, "Au 5d": {"electrons_per_atom": 9.7, "centre_eV": -4.72, "lower_mark_eV": -5.6, "upper_mark_eV": -3.3}, "As 4s": {"electrons_per_atom": 1.8, "centre_eV": -10.58, "lower_mark_eV": -13.1, "upper_mark_eV": -5.6}, "As 4p": {"electrons_per_atom": 4.2, "centre_eV": -2.58, "lower_mark_eV": -6.4, "upper_mark_eV": -0.7}}, "states_at_the_fermi_level_per_eV_per_atom": 0.089, "mean_states_per_eV_per_atom_in_ranges_from_the_fermi_level": {"−1.5 to 0 eV": 0.6, "−0.3 to 0 eV": 0.21, "0 to 0.3 eV": 0.14, "0 to 1.5 eV": 0.22}, "shares_at_the_fermi_level_percent": {"As 4p": 62, "Ba 5d": 15, "Au 5d": 8, "As 4s": 5, "the rest": 10}, "states_at_the_fermi_level_per_eV_per_atom_of_its_element": {"Ba 5d": 0.04, "Au 5d": 0.03, "As 4s": 0.01, "As 4p": 0.13}}, "structure": {"cell": {"a": 12.209, "b": 4.489, "c": 9.324, "beta": 102.04}, "sites": [["Ba", "2a", 0, 0, 0], ["Ba", "4i", 0.3551, 0, 0.3447], ["Au", "4i", 0.3675, 0, 0.7301], ["As", "4i", 0.0802, 0, 0.3645], ["As", "4i", 0.2888, 0, 0.9672]], "relaxed_in": "r²SCAN+rVV10", "starting_structure": "a calculated one from the Alexandria database"}, "ground_state": {"method": "r²SCAN+rVV10", "program": "our DFT code", "energy_above_hull_meV_per_atom": 47, "magnetic_order": "none"}, "notes_on_the_results": {"notes": ["Within 1.5 eV of the Fermi level the density of states, per eV and atom and averaged over about 0.1 eV, is highest (1.05) at −0.80 eV. It stays above half of that from −1.38 to −0.58 eV. Within 1.5 eV of the Fermi level it is lowest (0.064) at +0.05 eV."]}, "run_times": {"this_property": ["Our DFT code, r²SCAN+rVV10 single point with density of states, 2 runs (9 atoms, 324 k-points, 2,048-point k-mesh for the density of states): 49 to 69 s each on 16 vCPUs (AMD EPYC).", "Of these, the runs added for the analysis of the shells (methods run: r²SCAN+rVV10) used 18 vCPU-minutes.", "Of these, the runs added for the analysis of the Fermi level (methods run: r²SCAN+rVV10) used 13 vCPU-minutes.", "A calculation may also rest on runs that weren't added for it."]}}